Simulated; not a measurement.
{"formula": "Be2SiO4", "space_group": "R-3", "property": "relaxed structure and ground state", "method": {"name": "LDA", "program": "dft", "in_general": "The crystal is relaxed with density functional theory in a plane-wave PAW code, using LDA, the local density approximation, with spin. DFT starts from a learned potential's guess (PET-MAD or PET-OMat) where that lies near the starting structure, and from the starting structure too where the guess goes far. A few collinear magnetic orders are tried wherever a moment survives, and the relaxation keeps the starting symmetry unless such an order lowers it. All this is at 0 K, for perfectly ordered crystals, without zero-point energy, spin–orbit coupling, a Hubbard U or long-range dispersion forces.", "caveats": ["Its PAW files were made for PBE, and in tests two programs' LDA formation energies typically differed by 0.01 eV per atom, and by 0.02 in oxides."]}, "values": {"volume_Å3_per_atom": 8.59, "density_g_per_cm3": 3.04, "formation_energy_eV_per_atom": -3.121, "band_gap_eV": 5.96, "least_direct_gap_eV": 6.0, "magnetic_order": "none"}, "structure": {"cell": {"a": 12.367, "c": 8.168}, "sites": [["Be", "18f", 0.0161, 0.2101, 0.4156], ["Be", "18f", 0.0183, 0.2123, 0.0844], ["Si", "18f", 0.0167, 0.2122, 0.7499], ["O", "18f", 0.0007, 0.668, 0.5834], ["O", "18f", 0.0876, 0.2092, 0.5836], ["O", "18f", 0.0879, 0.2093, 0.2498], ["O", "18f", 0.0891, 0.2106, 0.9162]], "relaxed_in": "LDA", "starting_structure": "a measured one from the Crystallography Open Database", "before_relaxation": {"space_group": "R-3", "cell": {"a": 12.472, "c": 8.251}, "sites": [["Be", "18f", 0.0159, 0.2102, 0.4156], ["Be", "18f", 0.0178, 0.2119, 0.0846], ["Si", "18f", 0.016, 0.2116, 0.7499], ["O", "18f", 0.0001, 0.6672, 0.5834], ["O", "18f", 0.0866, 0.2089, 0.5849], ["O", "18f", 0.0885, 0.2097, 0.2497], ["O", "18f", 0.0878, 0.2101, 0.915]]}}, "measured": ["Measured at an unlisted temperature: a = 12.472 Å and c = 8.251 Å (Downs and Gibbs, American Mineralogist 72, 769, 1987; COD 9001088). The relaxed volume is 2.7% smaller. In the measured cell, the relaxed fractional coordinates put every atom within 0.02 Å of its measured place."], "notes_on_the_results": {"notes": ["Relaxed Be₂SiO₄: space group R-3, 42 atoms in the primitive cell, 8.59 Å³ per atom, 3.04 g/cm³", "Neighbours: Be1 and Be2 have 4 O at 1.61 to 1.64 Å [BeO₄ tetrahedron, angles 107 to 114°]. Si has 4 O at 1.63 Å [SiO₄ tetrahedron]. O1, O2, O3 and O4 have 2 Be at 1.61 to 1.64 Å and 1 Si at 1.63 Å. The shortest Be–Be distance is 2.71 Å, Be–Si 2.73 Å and Si–Si 3.67 Å.", "Formation energy: −3.121 eV per atom, from hcp Be (space group P6_3/mmc), Si (space group Fd-3m) and O₂ molecules.", "Magnetism: no moments survive from a start with parallel spins.", "Band gap (LDA): 5.96 eV, indirect, from a point near k = (0, 0, 0.39) to Γ. At their nearest, the two edges' k-points lie 0.30 Å⁻¹ apart. The least direct gap is 6.00 eV, at Γ. Here k is in the reciprocal axes of the conventional cell."]}, "run_times": {"this_calculation": ["The learned potential PET-MAD, first guess at the structure, which DFT may not use (42 atoms): 22 s on 4 vCPUs (AMD EPYC).", "LDA single point (42 atoms, 3×3×3 k-mesh, spin-polarised): 7 s on 4 vCPUs (AMD EPYC).", "LDA single point (42 atoms, 5×5×5 k-mesh): 7 s on 16 vCPUs (AMD EPYC).", "LDA relaxation (42 atoms, 3×3×3 k-mesh, 6 steps): 6 s on 16 vCPUs (AMD EPYC).", "LDA single point with band energies (42 atoms, 3×3×3 k-mesh, bands at 51 k-points): 8 s on 16 vCPUs (AMD EPYC).", "LDA single point with band energies, 2 runs (42 atoms, 3×3×3 k-mesh): 5 s (bands at 7 k-points) and 6 s (bands at 10 k-points) on 4 vCPUs (AMD EPYC).", "Together these used 8.3 vCPU-minutes."]}}